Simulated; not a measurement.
{"formula": "BaCu2S2", "space_group": "I4/mmm", "property": "electric field gradients and quadrupole couplings", "method": {"name": "r²SCAN", "program": "dft", "known_error": "In our tests on 74 crystals, 83 quadrupole couplings of various elements lay typically 10% from the measured ones, and within 25% four times in five, though small ones can be far off."}, "notes": ["The gradients are for atoms at rest. Vzz is the tensor's principal value of largest size. A coupling is the size of eQVzz/h, for the isotope's tabulated quadrupole moment Q (Stone, IAEA, INDC(NDS)-0833, 2021).", "The remaining notes are on the crystal's structure and ground state.", "A real form can lie above another if it is made at high pressure or temperature. DFT can also misrank two forms, as r²SCAN puts rutile above anatase, and hcp Co above bcc.", "r²SCAN puts Cu's and Ag's filled d levels too high, so such a compound's gap is typically 0.6 to 1.1 eV too narrow, and can close."], "structure": {"cell": {"a": 3.888, "c": 12.639}, "sites": [["Ba", "2a", 0, 0, 0], ["Cu", "4d", 0, 0.5, 0.25], ["S", "4e", 0, 0, 0.3599]], "relaxed_in": "r²SCAN", "starting_structure": "a calculated one from the Materials Project"}, "values": {"sites": {"Ba": {"Vzz_1e21_V_per_m2": -3.64, "asymmetry": 0.0, "isotope": "137Ba", "quadrupole_coupling_size_MHz": 20.8, "highest_NQR_line_MHz": 10.4}, "Cu": {"Vzz_1e21_V_per_m2": 0.48, "asymmetry": 0.0, "Vzz_axis": "along c", "isotope": "63Cu", "quadrupole_coupling_size_MHz": 2.57, "highest_NQR_line_MHz": 1.28}, "S": {"Vzz_1e21_V_per_m2": -0.071, "asymmetry": 0.0, "isotope": "33S", "quadrupole_coupling_size_MHz": 0.12, "highest_NQR_line_MHz": 0.06}}}, "ground_state": {"method": "r²SCAN", "program": "dft", "energy_above_hull_meV_per_atom": 19, "magnetic_order": "none"}, "notes_on_the_results": {"notes": ["By Löwdin's projections, Cu's d orbitals hold 9.82 electrons, and dxy + dx²−y² − (dxz + dyz)/2 − dz² is +0.01, with z along the axis of Vzz. These counts move charge from anions to cations, so they compare only between sites with like neighbours, and to about 0.03 electron. A positive imbalance makes Vzz more positive, but uneven p orbitals, which aren't counted, often outweigh it.", "The remaining notes are on the crystal's structure and ground state.", "The crystal lies 19 meV per atom above another structure of this formula, one from our own calculations in space group P2_1/c."]}, "run_times": {"this_property": ["r²SCAN single point with electric field gradients (5 atoms, 400 k-points): 3 s on 4 vCPUs (AMD EPYC).", "r²SCAN single point (5 atoms, 400 k-points): 5 s on 4 vCPUs (AMD EPYC).", "Together these used 32 vCPU-seconds."]}}